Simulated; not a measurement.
{"what": "Modifying a surface, as before an etch: added HCl, on bare amorphous HfO₂", "coverage": "9 HCl molecules in the cell, which is 7.5 per nm²", "series": "The coverage changes, through 1, 3, 6, 9, 12 and 18 in the cell.", "method": "Plane-wave PAW DFT in our DFT code, with a smooth cutoff centred on 570 eV, a Γ-centred 2×2 mesh, a dipole correction, and Gaussian smearing of 0.02 eV, extrapolated to zero. Slabs and gases were relaxed in r²SCAN+rVV10. RPBE, rev-vdW-DF2 and HSE06 are single points on the r²SCAN+rVV10 structures and lattice, and of those only rev-vdW-DF2 has dispersion. The cell keeps the untreated lattice, so a modified layer can be strained. Energies have no zero-point, thermal or spin–orbit terms, and none is a barrier. Each slab's energy had a search for lower electronic states, spin-polarised ones included (a lighter one in HSE06). Each gas is the lowest of a few shapes, in each functional's own lowest spin, which needn't be the measured ground state.", "starting_surface": "Hf₂₈H₆O₅₉, over 119.5 Å². The slab was cut from a glass that the learned potential PET-MAD-S 1.6 quenched from the melt, and that r²SCAN+rVV10 relaxed to zero stress. Its lower part is held, and carries three split water molecules. That potential placed the water, and annealed the slab, and r²SCAN+rVV10 then chose among several forms. This is one patch of 1.2 nm² of one glass, whose sites differ from each other and from other patches'.", "search": "Basin hopping with short anneals, on the learned potentials PET-MAD-XS and PET-MAD-S (1.6), which have no spin, tried 11,288 structures, with the added atoms on the surface, in its bonds and beneath it. From the lowest, 400 more were tried on another learned potential. The lowest structures at a neighbouring coverage (after a further search) and with other added elements were also tried here, first on a learned potential. The structure shown was missed by this coverage's own search, and made from the lowest with another element in the added one's place. The surface's own atoms could move, but none was added or lost. A structure didn't count if a molecule had come off (but for a hydride that hydrogen bonds hold), if two like added atoms had bonded, if one lay among the held atoms, or if it stood over 6 Å above the starting top. DFT calculated 25 of them and relaxed 17, with PET-MAD-S choosing the optimiser's steps. The lowest in this cell needn't be the real surface's form, nor one that it can reach.", "known_errors": "This surface's values haven't been checked against measurements. On elemental metals, r²SCAN+rVV10 overbound 14 measured adatoms by a mean 12% of their bonds (0.41 eV), and RPBE erred by 5%. Against nine measured enthalpies of reactions among main-group gases, the bare electronic energies were off by a mean 2% (0.16 eV) in r²SCAN+rVV10, 8% in RPBE, 5% in rev-vdW-DF2 and 2% in HSE06. Against four of tungsten's fluorides, which also lack spin–orbit coupling, r²SCAN+rVV10 overbound by a mean 7% (0.9 eV). Removal energies haven't been checked against measurements, and aren't etch rates. They can jump by several eV between coverages, with how well the hole heals. Of about 1,600 whose remaining atoms another calculation also reached, a fifth were over 10% lower with the rest in its lowest known form. RPBE's removal energies can be far below the others'. In one test each on Si, TiN and HfO₂, relaxing the slabs in RPBE at its own volume raised them by 1, 5 and 19% (up to 0.65 eV), which closed under a fifth of that difference. A second search, twice as hard and from another seed, ended over 0.05 eV a cell above or below the first in 3 of 78 plain overlayers, and in 33 of 76 rebuilt layers. Those 33 differed by a median 3% of the mean reaction energy (0.04 eV), and four by over 10%. On the same structures and one k-point, VASP differed from our DFT code by a mean 0.7% in both 173 reaction energies (0.01 eV) and 100 removal energies (0.03 eV). Lower structures can still have been missed. A rebuilt layer's shift of levels depends on the structure that its search ended in, which all the methods share. In 76 such layers a second search moved it by a mean 22% (0.24 eV) in r²SCAN+rVV10, and by up to 2 eV, with a change of sign. It moved 78 plain overlayers' shifts by a mean 4%, and seven of those by 0.05 to 0.5 eV.", "lowest_structure_in_r²SCAN+rVV10": "Back bonds broken in the cell: 8. Added atoms that lie beneath a neighbour, other than H on N, O or a halogen: 1. Atoms other than H, N, O, S and halogens that lie over 1.2 Å from the starting places that they best match: 1 Hf (up to 5.2 Å; 1 lifted by over 1.5 Å, and at most 2.9). Still whole: 0 of the 9 HCl. New bonds among the surface's own atoms: 4 Hf–O. Formed, and still on the surface: 2 H₂O (2 bonded to an atom of the surface).", "reaction_energies_eV (negative is downhill)": [{"reaction": "HCl(g) → HCl(surface, split or whole)", "mean_from_the_starting_surface": {"r²SCAN+rVV10": -1.48, "RPBE": -0.74, "rev-vdW-DF2": -1.27, "HSE06": -1.19}, "methods_on_its_sign": "they agree", "mean_from_6_to_9_in_the_cell": {"r²SCAN+rVV10": -0.97, "RPBE": -0.35, "rev-vdW-DF2": -0.81, "HSE06": -0.74}}], "taking_off_an_atom": {"about": "The energy to take one atom of the surface into the gas, alone or with ligands from within 5 Å. PET-MAD-S ranked up to 12 unlike atoms that have enough within that reach, mostly with only their own and the nearest others, and DFT relaxed what the easiest of those left behind. That had no further search, so each value is an upper bound on its reaction's energy in this cell. A lone atom was taken from a modified site. Bonds and moves are net changes, since a like atom can drop into the hole. Only these products were tried.", "from_this_surface": [{"leaves_as": "HfCl₄(g)", "its_unpaired_electrons_in_r²SCAN+rVV10": 0, "energy_eV": {"r²SCAN+rVV10": 2.93, "RPBE": 0.7, "rev-vdW-DF2": 2.49, "HSE06": 1.82}, "methods_on_the_sign": "they agree", "bonds_cut": {"Hf–O": 2, "Hf–Cl": 1}, "net_bonds_gained_by_the_rest": {"Hf–Cl": -1}, "its_ligands": "It had 4 of its 4 ligands already.", "atoms_tried": 3, "largest_move_of_the_rest_Å": 1.28, "with_the_rest_in_its_lowest_known_form": {"about": "Another calculation reached a lower structure of the remaining atoms, by taking HfCl₄ off the surface with added HCl (9 in the cell), in another structure of that surface. Getting there from this one may take several hops, which weren't calculated.", "energy_eV": {"r²SCAN+rVV10": 2.22, "RPBE": -0.46, "rev-vdW-DF2": 1.68, "HSE06": 0.88}}}, {"leaves_as": "H₂O(g)", "its_unpaired_electrons_in_r²SCAN+rVV10": 0, "energy_eV": {"r²SCAN+rVV10": 0.98, "RPBE": 0.24, "rev-vdW-DF2": 0.81, "HSE06": 0.66}, "methods_on_the_sign": "they agree", "bonds_cut": {"Hf–O": 1}, "its_ligands": "It had 2 of its 2 ligands already.", "atoms_tried": 10, "largest_move_of_the_rest_Å": 0.3}]}, "the_modified_layer": {"about": "All in r²SCAN+rVV10, as means over each group. For the surface's own atoms, two numbers are the values before and after the modification. Bonds are judged by distance. A back bond joins two of the starting surface's atoms, other than H and terminal groups, and counts as broken once it's 25% longer or another atom has gone into it. ICOHP (more negative for a stronger covalent bond, and not a bond energy) and the bond order ICOBI come from our DFT code's own, still provisional projection, and compare only between bonds of the same elements. Bader's charges are left out where their basins are in doubt. Löwdin's depend on the projection, and show only trends.", "added_atoms": [{"atoms": "6 Cl, bonded to 1 Hf", "height_over_those_Å": 1.15, "Bader_charge_e": -0.67, "Löwdin_charge_e": -0.35, "Cl–Hf": {"length_Å": 2.446, "range_Å": [2.33, 2.6], "ICOHP_eV": -4.83, "ICOBI": 0.8}}, {"atoms": "2 Cl, bonded to 2 Hf", "height_over_those_Å": 1.84, "Bader_charge_e": -0.7, "Löwdin_charge_e": -0.34, "Cl–Hf": {"length_Å": 2.663, "range_Å": [2.53, 2.81], "ICOHP_eV": -2.96, "ICOBI": 0.44}}, {"atoms": "1 Cl, bonded to 2 Hf, with at least one of those over 0.6 Å above it", "height_over_those_Å": 0.39, "Bader_charge_e": -0.71, "Löwdin_charge_e": -0.34, "Cl–Hf": {"length_Å": 2.635, "range_Å": [2.6, 2.67], "ICOHP_eV": -2.85, "ICOBI": 0.4}}, {"atoms": "9 H, bonded to 1 O", "height_over_those_Å": 0.5, "Bader_charge_e": 0.62, "Löwdin_charge_e": 0.41, "H–O": {"length_Å": 0.974, "ICOHP_eV": -9.0, "ICOBI": 0.74}}], "lowest_and_highest_added_atom_over_the_starting_top_Å": [-1.62, 3.47], "mean_distance_to_the_nearest_like_added_atom_Å": {"H": 2.64, "Cl": 3.36}, "the_surface's_atoms": [{"atoms": "4 Hf, bonded to 1 Cl of the added atoms", "rise_Å": -0.04, "Bader_charge_e": [2.67, 2.68], "change_of_Löwdin_charge_e": -0.1, "back_bonds_an_atom": {"before": 5.8, "kept": 5.5, "broken": 0.2, "new": {"O": 0.2}}, "kept_back_bonds": {"to": "O", "length_Å": [2.138, 2.136], "ICOHP_eV": [-4.74, -4.53], "ICOBI": [0.605, 0.55]}}, {"atoms": "2 Hf, bonded to 2 Cl of the added atoms", "rise_Å": -0.09, "Bader_charge_e": [2.65, 2.68], "change_of_Löwdin_charge_e": -0.07, "back_bonds_an_atom": {"before": 5.0, "kept": 4.0, "broken": 1.0, "new": {"O": 0.5}}, "kept_back_bonds": {"to": "O", "length_Å": [2.066, 2.122], "ICOHP_eV": [-5.4, -4.79], "ICOBI": [0.684, 0.595]}}, {"atoms": "1 lifted Hf, bonded to 4 Cl of the added atoms", "rise_Å": 2.92, "Bader_charge_e": [2.67, 2.56], "change_of_Löwdin_charge_e": -0.24, "back_bonds_an_atom": {"before": 6.0, "kept": 1.0, "broken": 5.0, "new": {"O": 1.0}}, "kept_back_bonds": {"to": "O", "length_Å": [1.97, 2.106], "ICOHP_eV": [-6.98, -4.56], "ICOBI": [0.946, 0.573]}}, {"atoms": "5 O, bonded to 1 H of the added atoms", "rise_Å": 0.08, "Bader_charge_e": [-1.33, -1.33], "change_of_Löwdin_charge_e": 0.02, "back_bonds_an_atom": {"before": 2.6, "kept": 2.2, "broken": 0.4, "new": {"Hf": 0.2}}, "kept_back_bonds": {"to": "Hf", "length_Å": [2.135, 2.234], "ICOHP_eV": [-5.11, -3.61], "ICOBI": [0.672, 0.423]}}, {"atoms": "2 O, bonded to 2 H of the added atoms", "rise_Å": 0.68, "Bader_charge_e": [-1.28, -1.23], "change_of_Löwdin_charge_e": 0.05, "back_bonds_an_atom": {"before": 2.0, "kept": 0.5, "broken": 1.5, "new": {"Hf": 0.5}}, "kept_back_bonds": {"to": "Hf", "length_Å": [1.913, 2.251], "ICOHP_eV": [-8.1, -3.5], "ICOBI": [1.105, 0.391]}}], "broken_back_bonds_in_the_cell": 8}, "levels_eV": {"about": "The edges are the highest filled and lowest empty levels on the mesh, from the vacuum over the top face. The whole slab's are often states of its untreated back, so the upper half's take only levels with a third or more of their weight above about the starting slab's middle, and can jump by 1 eV or more as a level crosses that share. They are a thin slab's, which may be surface states, and aren't the bulk's ionisation energy or electron affinity.", "edges": {"r²SCAN+rVV10": {"before": {"whole_slab": [-7.07, -2.8], "upper_half": [-7.07, -2.8]}, "after": {"whole_slab": [-7.83, -3.26], "upper_half": [-7.83, -3.26]}}, "HSE06": {"before": {"whole_slab": [-7.76, -2.43], "upper_half": [-7.76, -2.43]}, "after": {"whole_slab": [-8.46, -2.85], "upper_half": [-8.46, -2.85]}}}, "rise_of_the_vacuum_level_over_the_held_atoms'_potential": {"r²SCAN+rVV10": 0.62, "RPBE": 0.69, "rev-vdW-DF2": 0.55, "HSE06": 0.64}}, "other_structures": {"others_that_r²SCAN+rVV10_relaxed_to_within_0.01_to_0.2_eV_a_cell": 0, "some_with_other_sites_or_bonds (which needn't be the next lowest)": [{"r²SCAN+rVV10_energy_above_this_one_eV_a_cell": 0.57, "added_atoms": "9 H bonded to 1 O; 5 Cl bonded to 1 Hf; 2 Cl bonded to 1 Hf, with at least one of those over 0.6 Å above it; 1 Cl bonded to 2 Hf; 1 Cl bonded to 2 Hf, with at least one of those over 0.6 Å above it. Broken bonds of the surface's own: 6. New ones: 2."}, {"r²SCAN+rVV10_energy_above_this_one_eV_a_cell": 0.94, "added_atoms": "9 H bonded to 1 O; 4 Cl bonded to 2 Hf; 3 Cl bonded to 1 Hf; 2 Cl bonded to 2 Hf, with at least one of those over 0.6 Å above it. Broken bonds of the surface's own: 9. New ones: 3."}, {"r²SCAN+rVV10_energy_above_this_one_eV_a_cell": 1.1, "added_atoms": "9 H bonded to 1 O; 5 Cl bonded to 1 Hf; 3 Cl bonded to 2 Hf, with at least one of those over 0.6 Å above it; 1 Cl bonded to 2 Hf. Broken bonds of the surface's own: 8. New ones: 5."}]}, "structure": {"about": "Relaxed in r²SCAN+rVV10, in Cartesian Å, and without its 52 deepest atoms.", "cell": [[11.045, 0.0, 0.0], [-0.301, 10.819, 0.0], [0.0, 0.0, 31.0]], "added": ["Cl 7.28 1.60 16.61", "Cl 5.17 9.44 15.54", "Cl 8.54 9.57 14.69", "H 5.41 2.51 14.50", "H 6.79 6.81 14.07", "H 8.01 7.76 13.92", "Cl 2.34 6.97 13.84", "H 10.46 4.28 13.47", "Cl 2.80 2.98 13.41", "Cl 8.62 1.65 13.35", "Cl 2.96 10.47 13.07", "H 9.07 3.72 13.02", "H 0.87 8.88 12.87", "Cl 5.97 4.71 12.67", "H 5.74 9.66 12.51", "H 1.41 1.03 12.20", "Cl 5.23 7.81 11.96", "H 4.19 5.21 11.52"], "others": ["Hf 6.90 0.27 14.72", "O 5.55 1.71 13.98", "O 7.62 6.93 13.58", "O 9.77 4.35 12.80", "O 6.12 10.57 12.65", "Hf 4.79 1.62 11.97", "O 0.85 8.69 11.92", "O 0.93 5.07 11.78", "O 9.37 6.85 11.55", "Hf 1.98 6.78 11.50", "Hf 7.35 6.51 11.38", "O 9.63 10.54 11.30", "O 1.50 1.20 11.25", "Hf 7.92 0.21 11.21", "Hf 1.95 3.45 11.08", "O 3.33 5.29 11.06", "O 6.48 1.91 11.04", "O 7.92 8.77 10.86", "O 8.25 4.74 10.71", "Hf 10.24 5.15 10.69", "Hf 10.02 8.58 10.67", "O 3.82 2.79 10.65", "Hf 2.33 10.02 10.60", "O 4.42 0.20 10.57", "O 0.01 3.14 10.26", "O 2.88 8.13 10.22", "O 8.82 1.76 10.16", "O 0.37 6.93 10.03", "Hf 10.72 1.09 9.95", "O 0.47 9.92 9.73", "Hf 7.40 3.20 9.60", "O 5.78 4.39 9.57", "O 6.70 10.48 9.53", "O 6.82 6.85 9.45", "O 2.06 4.11 9.13", "Hf 4.04 3.97 8.79", "Hf 7.33 8.69 8.78", "O 9.39 8.13 8.74", "O 10.34 5.06 8.67", "Hf 5.23 0.34 8.65", "O 2.82 10.19 8.55"]}, "run_times": ["r²SCAN+rVV10 relaxation of the starting surface in our DFT code, with other functionals' single points (93 atoms): 1,091 s on 16 vCPUs (AMD EPYC).", "r²SCAN+rVV10 relaxations of a gas in our DFT code, with other functionals' single points, 3 runs (2 to 5 atoms): 191 to 800 s each on 8 vCPUs (AMD EPYC).", "relaxations with the treatment undone, on the learned potential PET-MAD-S (1.6): 44 s on 16 vCPUs (AMD EPYC).", "HSE06 single points in our DFT code, from r²SCAN+rVV10's states (93 atoms): 49 s on one H200.", "basin hopping on the learned potentials PET-MAD-XS and PET-MAD-S (1.6), 6 runs (111 atoms): 2,440 to 5,256 s each on 16 vCPUs (AMD EPYC, Intel Xeon).", "random changes to structures, with no calculation, 2 runs: 6 s each on 4 vCPUs (AMD EPYC).", "relaxations with a learned potential, and not DFT, 8 runs (111 atoms): 2 to 42 s each on one shared H100.", "r²SCAN+rVV10 relaxations of a coverage's candidates in our DFT code, with other functionals' single points, 3 runs (111 atoms): 1,988 to 3,336 s each on 16 vCPUs (AMD EPYC, AMD EPYC 9755, Intel Xeon 6975P-C).", "r²SCAN+rVV10 relaxations of the surfaces that products leave behind, in our DFT code, with other functionals' single points (108 atoms): 3,456 s on 16 vCPUs (AMD EPYC 9755).", "HSE06 single points in our DFT code, from r²SCAN+rVV10's states (111 atoms): 158 s on one H100."]}